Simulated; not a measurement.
{"formula": "Pt2SnS6", "space_group": "C2/m", "property": "point defect", "of": {"defect": "Sn vacancy"}, "method": {"name": "HSE06 supercell at one k-point, with the atoms held where r²SCAN+rVV10 left them after a search in PBEsol, and corrected for its size", "program": "VASP 6.6.1, with our DFT code for the band gap and the permittivities, and pydefect 0.10.1 for the correction"}, "notes": ["Charges from +2 to −4 were calculated, in a supercell of 54 atoms whose images lie 10.7 Å apart. There, at one mean-value k-point, away from Γ, VASP relaxed 50 defect structures with PBEsol, and then, with r²SCAN+rVV10, the best at each charge that the defect held. A relaxation stops, often at its first step in the second functional, once it is predicted to gain under 4 meV more in the first or 8 meV in the second, and that gain is counted. One that runs out of steps may have up to 50 meV left. The size correction (after Kumagai and Oba) uses a static permittivity of 6.4 to 16.0 by axis.", "The remaining notes are on the crystal's structure and ground state.", "The gap in r²SCAN+rVV10 is typically 20 to 30% too narrow, by our tests."], "caution": "Some of these results are doubtful; see the notes after them.", "values": {"host_band_gap_eV": 1.93, "stable_charges": [1, 0, -2], "further_charges_may_be_stable": true, "transition_levels": [{"charges": "+1/0", "above_valence_band_eV": 0.18, "below_conduction_band_eV": 1.75}, {"charges": "0/-2", "above_valence_band_eV": 1.62, "below_conduction_band_eV": 0.31}]}, "structure": {"cell": {"a": 11.417, "b": 3.579, "c": 9.937, "beta": 113.78}, "sites": [["Pt", "4i", 0.3312, 0, 0.6641], ["Sn", "2a", 0, 0, 0], ["S", "4i", 0.0165, 0, 0.2647], ["S", "4i", 0.3206, 0, 0.42], ["S", "4i", 0.3257, 0, 0.9016]], "relaxed_in": "r²SCAN+rVV10", "starting_structure": "a calculated one from the Alexandria database"}, "ground_state": {"method": "r²SCAN+rVV10", "program": "our DFT code", "energy_above_hull_meV_per_atom": 0, "magnetic_order": "none"}, "notes_on_the_results": {"notes": ["VASP then ran HSE06 on eight of the defect's structures and on the perfect cell, with the atoms held. Those are the states that were stable in r²SCAN or might become so, and the hybrid hasn't tested any other charge. The valence-band top is the perfect cell's highest level, moved by r²SCAN's step from its k-point to the true top, and the gap of 1.9 eV is HSE06's by our DFT code. These values leave out spin–orbit coupling, which widens the ground state's gap by 0.02 eV.", "As the Fermi level rises through the gap, the defect's charge goes from +1 to 0, then −2. (+1/0) lies 0.18 eV above the valence-band top and 1.75 eV below the conduction-band bottom. (0/−2) lies 1.62 eV above the valence-band top and 0.31 eV below the conduction-band bottom. It takes more than one electron at once (negative U), and there the charge −1 lies 0.13 eV higher.", "Counting from the valence-band top, the study from r²SCAN+rVV10's energies, in the same gap, has (+2/+1) at 0.01 eV; (+1/0) at 0.37 eV; (0/−2) at 1.38 eV. Not all of that study's levels are settled.", "At a charge of −2, its 6 nearest S (at first 2.56 Å away) move by up to 0.4 Å outwards and 0.8 Å inwards, and two S have formed a bond of 2.08 Å. At a charge of 0, its 6 nearest S (at first 2.56 Å away) move by up to 0.5 Å outwards and 0.7 Å inwards, and 4 atoms have between them formed 2 S–S bonds of 2.08 Å. At a charge of +1, with one unpaired electron and 61% of the atoms' spin on two S, its 6 nearest S (at first 2.56 Å away) move by up to 0.4 Å outwards and 0.8 Å inwards, and 4 atoms have between them formed 2 S–S bonds of 2.09 Å.", "At a charge of −2 or above, the vacancy's holes can bond the anions around it in many ways. So further starting structures brought those anions together, or moved one towards the empty site. The most promising new structures, if any, were also relaxed in r²SCAN+rVV10, and count where it finds them clearly lower. A still lower one isn't ruled out. This method has missed carriers that trap themselves on low-spin Co in its oxides, so it may miss one on Pt here, and a level near a band edge may in truth be deeper. Not every starting structure settled in the search for a distortion that traps a hole at a charge of −4, so a lower state at a charge of −3 may have been missed.", "The study in r²SCAN has these doubts, which the hybrid hasn't tested. With the Fermi level at the valence-band top, Pt on Sn's site and a distant vacancy of Pt together cost 0.7 eV less, so there this vacancy may turn into such a pair."], "on_the_method": {"known_error": "This sort of defect wasn't checked systematically, but donors' levels deeper than 0.1 eV were 0.3 eV from measured ones on average, and anion vacancies' 0.5 eV."}}, "run_times": {"this_property": ["Our DFT code, r²SCAN single point, 2 runs (9 atoms): 9 s (54 k-points) and 17 s (240 k-points) on 4 vCPUs (AMD EPYC).", "Our DFT code, r²SCAN single point with band energies, 4 runs (9 atoms, 54 k-points): from 10 s (bands at 15 k-points) to 17 s (bands at 103 k-points) on 4 vCPUs (AMD EPYC), summing to 50 s.", "Our DFT code, HSE06 single point with band energies (9 atoms, 120 k-points, bands at 8 k-points): 2.9 min on 16 vCPUs (Intel Xeon).", "Our DFT code, r²SCAN single point with band energies (9 atoms, 135 k-points, bands at 4 k-points): 14 s on 4 vCPUs (Intel Xeon).", "Our DFT code, r²SCAN DFPT Γ-point phonons, permittivity and Born charges with their ground state (9 atoms, 120 k-points, further k-points of its own for the field's response): 1.8 min on 16 vCPUs (Intel Xeon).", "pydefect, finite-size charge corrections, 61 runs: 2 to 5 s each on 4 vCPUs (Intel Xeon), summing to 3.4 min.", "Its runs, timed or not, include those on the perfect crystal, and the semilocal search for the defect's structures."]}}